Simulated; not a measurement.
{"formula": "C10H10O3", "space_group": "P-1", "property": "electric field gradients and quadrupole couplings", "method": {"name": "r²SCAN+rVV10", "program": "dft", "known_error": "In our tests on 74 crystals, 83 quadrupole couplings of various elements lay typically 10% from the measured ones, and within 25% four times in five, though small ones can be far off."}, "notes": ["The gradients are for atoms at rest. Vzz is the tensor's principal value of largest size. A coupling is the size of eQVzz/h, for the isotope's tabulated quadrupole moment Q (Stone, IAEA, INDC(NDS)-0833, 2021). A site's number counts its element's sites in the structure's order.", "Our tests had no ²H. Where water or a CH₃, NH₃ or NH₄ group turns, a measured coupling is an average, and can be far smaller.", "The remaining notes are on the crystal's structure and ground state.", "In a crystal of molecules, the gap in r²SCAN+rVV10 was typically 35 to 45% narrower than by G₀W₀ in our tests."], "caution": "Some of these results are doubtful; see the notes after them.", "values": {"sites": {"C1": {"Vzz_1e21_V_per_m2": 2.02, "asymmetry": 0.34}, "C2": {"Vzz_1e21_V_per_m2": 3.31, "asymmetry": 0.02}, "C3": {"Vzz_1e21_V_per_m2": 3.04, "asymmetry": 0.22}, "C4": {"Vzz_1e21_V_per_m2": 4.75, "asymmetry": 0.1}, "C5": {"Vzz_1e21_V_per_m2": 3.99, "asymmetry": 0.27}, "C6": {"Vzz_1e21_V_per_m2": 2.19, "asymmetry": 0.3}, "C7": {"Vzz_1e21_V_per_m2": 3.52, "asymmetry": 0.96}, "C8": {"Vzz_1e21_V_per_m2": 2.03, "asymmetry": 0.39}, "C9": {"Vzz_1e21_V_per_m2": -1.49, "asymmetry": 0.96}, "C10": {"Vzz_1e21_V_per_m2": -3.65, "asymmetry": 0.08}, "H1": {"Vzz_1e21_V_per_m2": 2.83, "asymmetry": 0.06, "isotope": "2H", "quadrupole_coupling_size_MHz": 0.195, "highest_NQR_line_MHz": 0.149}, "H2": {"Vzz_1e21_V_per_m2": 2.73, "asymmetry": 0.1, "isotope": "2H", "quadrupole_coupling_size_MHz": 0.188, "highest_NQR_line_MHz": 0.146}, "H3": {"Vzz_1e21_V_per_m2": 2.85, "asymmetry": 0.07, "isotope": "2H", "quadrupole_coupling_size_MHz": 0.197, "highest_NQR_line_MHz": 0.151}, "H4": {"Vzz_1e21_V_per_m2": 2.13, "asymmetry": 0.19, "isotope": "2H", "quadrupole_coupling_size_MHz": 0.147, "highest_NQR_line_MHz": 0.118}, "H5": {"Vzz_1e21_V_per_m2": 2.65, "asymmetry": 0.09, "isotope": "2H", "quadrupole_coupling_size_MHz": 0.183, "highest_NQR_line_MHz": 0.141}, "H6": {"Vzz_1e21_V_per_m2": 2.82, "asymmetry": 0.05, "isotope": "2H", "quadrupole_coupling_size_MHz": 0.195, "highest_NQR_line_MHz": 0.149}, "H7": {"Vzz_1e21_V_per_m2": 2.85, "asymmetry": 0.09, "isotope": "2H", "quadrupole_coupling_size_MHz": 0.197, "highest_NQR_line_MHz": 0.152}, "H8": {"Vzz_1e21_V_per_m2": 2.9, "asymmetry": 0.08, "isotope": "2H", "quadrupole_coupling_size_MHz": 0.201, "highest_NQR_line_MHz": 0.155}, "H9": {"Vzz_1e21_V_per_m2": 2.69, "asymmetry": 0.1, "isotope": "2H", "quadrupole_coupling_size_MHz": 0.186, "highest_NQR_line_MHz": 0.144}, "H10": {"Vzz_1e21_V_per_m2": 2.91, "asymmetry": 0.07, "isotope": "2H", "quadrupole_coupling_size_MHz": 0.201, "highest_NQR_line_MHz": 0.154}, "O1": {"Vzz_1e21_V_per_m2": -12.7, "asymmetry": 0.5, "Vzz_axis": "at 87° to its shortest bond (to C)", "isotope": "17O", "quadrupole_coupling_size_MHz": 7.86, "highest_NQR_line_MHz": 2.26}, "O2": {"Vzz_1e21_V_per_m2": 12.6, "asymmetry": 0.22, "Vzz_axis": "at 47° to the line to its nearest atom, an H", "isotope": "17O", "quadrupole_coupling_size_MHz": 7.83, "highest_NQR_line_MHz": 2.33}, "O3": {"Vzz_1e21_V_per_m2": 16.8, "asymmetry": 0.65, "Vzz_axis": "at 31° to its shortest bond (to C)", "isotope": "17O", "quadrupole_coupling_size_MHz": 10.4, "highest_NQR_line_MHz": 2.92}}}, "structure": {"cell": {"a": 4.683, "b": 8.117, "c": 11.481, "alpha": 110.32, "beta": 91.41, "gamma": 96.2}, "sites": [["C", "2i", 0.0166, 0.0231, 0.2556], ["C", "2i", 0.0728, 0.1023, 0.6898], ["C", "2i", 0.1361, 0.9868, 0.854], ["C", "2i", 0.2432, 0.5031, 0.14], ["C", "2i", 0.2595, 0.1577, 0.3048], ["C", "2i", 0.3038, 0.232, 0.7412], ["C", "2i", 0.3255, 0.6762, 0.5521], ["C", "2i", 0.3653, 0.1156, 0.9066], ["C", "2i", 0.4278, 0.1887, 0.409], ["C", "2i", 0.4514, 0.2394, 0.8507], ["H", "2i", 0.0434, 0.8973, 0.3929], ["H", "2i", 0.0626, 0.4192, 0.0791], ["H", "2i", 0.0702, 0.8909, 0.8977], ["H", "2i", 0.0961, 0.4901, 0.587], ["H", "2i", 0.18, 0.5587, 0.2353], ["H", "2i", 0.3119, 0.2421, 0.2507], ["H", "2i", 0.3674, 0.3265, 0.6966], ["H", "2i", 0.3915, 0.1123, 0.4693], ["H", "2i", 0.4235, 0.4271, 0.1376], ["H", "2i", 0.482, 0.1252, 0.9919], ["O", "2i", 0.1713, 0.6535, 0.4568], ["O", "2i", 0.2732, 0.58, 0.6231], ["O", "2i", 0.3227, 0.6398, 0.0909]], "relaxed_in": "r²SCAN+rVV10", "starting_structure": "a measured one from the Crystallography Open Database"}, "ground_state": {"method": "r²SCAN+rVV10", "program": "dft", "energy_above_hull_meV_per_atom": 195, "magnetic_order": "none"}, "notes_on_the_results": {"notes": ["By Löwdin's projections, O1's p orbital along the axis of Vzz holds 1.81 electrons, and the two across it 1.50 each on average; O2's p orbital along the axis of Vzz holds 1.37 electrons, and the two across it 1.74 each on average; O3's p orbital along the axis of Vzz holds 1.25 electrons, and the two across it 1.72 each on average. These counts move charge from anions to cations, so they compare only between sites with like neighbours, and to about 0.03 electron. In our tests such counts followed large changes of a gradient, but not always those of about 10%.", "Where the asymmetry is near 1, Vzz's sign and axis say little.", "The remaining notes are on the crystal's structure and ground state.", "Its volume ends 9% smaller than in the measured structure from which it began. The calculation leaves out thermal and zero-point expansion."]}, "run_times": {"this_property": ["r²SCAN+rVV10 single point with electric field gradients (46 atoms, 112 k-points): 20 s on 16 vCPUs (Intel Xeon).", "r²SCAN+rVV10 single point (46 atoms, 112 k-points): 33 s on 16 vCPUs (Intel Xeon).", "Together these used 14 vCPU-minutes."]}}